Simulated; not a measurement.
{"formula": "CaLaAg2", "space_group": "Fm-3m", "property": "plasma frequency and Fermi velocity", "method": {"name": "r²SCAN", "program": "The DFT code and BoltzTraP2 26.3.1", "known_error": "In our tests on 28 metals, its plasma frequencies missed the measured ones by 13% in the median and were mostly too high, most of all in the magnets Fe and FeSn, at 1.7 and 2.6 times the measured."}, "notes": ["BoltzTraP2 interpolated the bands from 73 irreducible k-points. The sums over the Fermi surface are at 300 K, without spin–orbit coupling. The plasma frequency is Drude's, unscreened. All electrons are taken to have one mean free path λ, which isn't calculated. Correlations that make electrons heavier are left out."], "values": {"plasma_frequency_eV": 4.37, "rms_fermi_velocity_1e5_m_per_s": 4.92, "resistivity_times_mean_free_path_1e-16_ohm_m2": 13.6}, "structure": {"cell": {"a": 7.497}, "sites": [["Ca", "4a", 0, 0, 0], ["La", "4b", 0.5, 0.5, 0.5], ["Ag", "8c", 0.25, 0.25, 0.25]], "relaxed_in": "r²SCAN", "starting_structure": "a calculated one from the Materials Project"}, "ground_state": {"method": "r²SCAN", "program": "dft", "energy_above_hull_meV_per_atom": 0, "magnetic_order": "none"}, "notes_on_the_results": {"notes": ["On their own k-mesh, these sums have 0.79 states per eV and atom at the Fermi level."]}, "run_times": {"this_property": ["r²SCAN single point with band energies, 3 runs (4 atoms, 432 k-points): from 8 s (bands at 35 k-points) to 21 s (bands at 320 k-points) on 4 vCPUs (AMD EPYC), summing to 38 s.", "BoltzTraP2, band interpolation and Boltzmann transport, 2 runs (4 atoms, 3 bands): 5 s (35 irreducible k-points) and 6 s (73 irreducible k-points) on 4 vCPUs (Intel Xeon).", "Together these used 3.3 vCPU-minutes."]}}